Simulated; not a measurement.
{"formula": "RbLiCdTe2", "space_group": "I-4m2", "property": "band gap", "method": {"name": "HSE06, without phonons or spin–orbit coupling, but for the values that name the coupling", "program": "dft", "known_error": "In our tests on 150 semiconductors to which it gave 1 to 4 eV, HSE06 missed the measured gap by 0.3 eV on average, and was up to about 1 eV too narrow in ionic ones."}, "notes": ["The change that spin–orbit coupling makes to the gap is from HSE06 made self-consistent with it.", "In our tests on 16 gaps under 4 eV, HSE06 with the coupling was 0.2 eV narrower than measured on average, and it can be 1 eV narrower in an ionic crystal."], "structure": {"cell": {"a": 4.562, "c": 15.245}, "sites": [["Rb", "2a", 0, 0, 0], ["Li", "2c", 0, 0.5, 0.25], ["Cd", "2d", 0, 0.5, 0.75], ["Te", "4e", 0, 0, 0.3618]], "relaxed_in": "r²SCAN+rVV10", "starting_structure": "a calculated one from the Alexandria database"}, "values": {"band_gap_eV": 2.28, "gap_type": "direct", "valence_top_at": "Γ", "conduction_bottom_at": "Γ", "least_direct_gap_eV": 2.28, "band_gap_with_spin_orbit_eV": 2.05, "least_direct_gap_with_spin_orbit_eV": 2.05}, "ground_state": {"method": "r²SCAN+rVV10", "program": "dft", "energy_above_hull_meV_per_atom": 0, "band_gap_eV": 1.95, "band_gap_with_spin_orbit_eV": 1.74, "magnetic_order": "none"}, "run_times": {"this_property": ["HSE06 single point with band energies (5 atoms, 75 k-points, bands at 3 k-points): 11 s on 16 vCPUs (Intel Xeon 6975P-C).", "HSE06 single point (5 atoms, 32 k-points): 7 s on 16 vCPUs (Intel Xeon).", "HSE06+SOC single point (5 atoms, 32 k-points): 25 s on 16 vCPUs (Intel Xeon 6975P-C).", "Together these used 11 vCPU-minutes."]}}